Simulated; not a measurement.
{"formula": "Ca3Ir8B6", "space_group": "Fmmm", "property": "optical response and colour of a metal", "method": {"name": "r²SCAN", "program": "dft", "known_error": "In our tests on 21 metals, its reflectance near 633 nm missed the measured one by 4 percentage points in the median, but by 19 to 28 in copper, TiN and AuAl₂, and in an earlier test by 38 in VN."}, "notes": ["The spectrum is that of independent particles, without local fields or spin–orbit coupling. The free electrons' damping isn't calculated, but taken as 0.1 eV. The transitions between bands are smeared by 0.1 eV, and their lifetimes, which would smooth peaks and dips, are left out.", "A reflectance is a flat surface's at normal incidence, and the colour is that of its mirror reflection in daylight. They and ε are means over polarisations. The film is free-standing and has that mean ε, and the sunlight is AM1.5G. The sphere is far smaller than the wavelength, and a value for a range is a mean over photon energy.", "The lowest plasmon is taken as the first energy at which ε₁ rises through zero with an ε₂ under 2, or under 5 if that zero is sharp. The strongest peak of energy loss can lie far higher. Over 8 eV ε₁ often grazes zero, so the plasmon can be many eV wide, and another zero could have counted. Its energy hasn't been tested against measurement."], "values": {"unscreened_plasma_energy_of_free_electrons_eV": 3.14, "least_unscreened_plasma_energy_over_polarisations_eV": 2.82, "polarisation_of_plasmon_and_onset": "along a", "lowest_plasmon_eV": 18.15, "interband_onset_eV": null, "reflectance_percent": {"450 nm": 43, "550 nm": 46, "633 nm": 50, "650 nm": 50}, "permittivity_at_633_nm": {"ε1": 4.9, "ε2": 20}, "interband_ε2": {"0.5 eV": 31, "0.75 eV": 23, "1 eV": 22, "1.25 eV": 20, "1.5 eV": 21, "2 eV": 19, "3 eV": 14, "5 eV": 8.3}, "colour_CIELAB": {"L*": 74, "a*": 2, "b*": 4, "C*": 4}, "sunlight_absorbed_by_an_opaque_piece_percent": 50, "daylight_through_a_10_nm_film_percent": 27, "width_of_hyperbolic_range_eV": 0.0, "absorption_of_a_small_sphere_in_water_um2_per_um3": {"400 to 700 nm": 14, "700 to 1350 nm": 5.0}, "mean_interband_ε2_from_800_to_2500_nm": 23}, "structure": {"cell": {"a": 5.536, "b": 9.766, "c": 17.113}, "sites": [["Ca", "4a", 0, 0, 0], ["Ca", "8i", 0, 0, 0.1791], ["Ir", "8f", 0.25, 0.25, 0.25], ["Ir", "8i", 0, 0, 0.4139], ["Ir", "16j", 0.25, 0.25, 0.0848], ["B", "8h", 0, 0.3318, 0], ["B", "16m", 0, 0.1572, 0.3275]], "relaxed_in": "r²SCAN", "starting_structure": "a guess, made by putting other elements into another crystal's structure, and relaxing or resizing it with learned potentials"}, "ground_state": {"method": "r²SCAN", "program": "dft", "energy_above_hull_meV_per_atom": 0, "magnetic_order": "none"}, "notes_on_the_results": {"notes": ["The free electrons' plasma energy is 3.14 eV (3.5 along a, 3.1 along b and 2.8 along c). The plasmon is given for light polarised along a, where the crystal conducts best. That polarisation's ε₁ first rises through zero at 0.65 eV, but with an ε₂ of 29 that is too damped to count as a plasmon. The lowest zero that is sharp, or has little loss, is the plasmon at 18.15 eV.", "For light polarised along a, the ε₂ of the transitions between bands is already over 1 at 0.3 eV, the lowest energy that is looked at, so no onset is given. A clear window, in which it stays under 1 just above the plasmon, is looked for only where the plasmon lies under 5 eV.", "At 633 nm, by axis, ε is 5.4 + 16i along a, 2.0 + 16i along b and 7.3 + 28i along c. Depending on the polarisation, it reflects 46% along a, 48% along b and 56% along c, a contrast of 10 points.", "The absorption of a small sphere of it in water has no strong, clear peak between 0.5 and 5 eV, but rises to 44 μm² per μm³ by 5 eV. The sphere's plasmon needs ε₁ near −3.5 and a small ε₂.", "From 6.50 eV to 8 eV, the highest that is looked at, ε₁ is negative for one polarisation and positive for another, and that is the widest of several such stretches. But to count as hyperbolic it has to be larger in size than ε₂ in both, and no such range is 0.05 eV wide. Within that stretch it comes nearest at 6.72 eV, where ε is −1.3 + 6.9i along a, 1.9 + 6.5i along b and −0.32 + 7.7i along c."]}, "run_times": {"this_property": ["r²SCAN single point with independent-particle optics (17 atoms, 320 k-points, 160-point k-mesh for the optics, 220 bands, k·p interpolation between the k-points): 66 s on 16 vCPUs (AMD EPYC)."]}}